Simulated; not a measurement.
{"formula": "Li8Sb2Te", "space_group": "Immm", "property": "electric field gradients and quadrupole couplings", "method": {"name": "r²SCAN", "program": "dft", "known_error": "In our tests on 74 crystals, 83 quadrupole couplings of various elements lay typically 10% from the measured ones, and within 25% four times in five, though small ones can be far off."}, "notes": ["The gradients are for atoms at rest. Vzz is the tensor's principal value of largest size. A coupling is the size of eQVzz/h, for the isotope's tabulated quadrupole moment Q (Stone, IAEA, INDC(NDS)-0833, 2021). A site's number counts its element's sites in the structure's order.", "Spin–orbit coupling is left out, which can move the gradients at and beside Sb and Te. In our tests it moved some heavy elements' by next to nothing, and Bi's in Bi₂Se₃ by over half.", "The remaining notes are on the crystal's structure and ground state.", "The gap in r²SCAN is typically 20 to 30% too narrow, by our tests.", "With spin–orbit coupling a gap in r²SCAN is usually too narrow, so it needn't be nearer the real one than the gap without."], "caution": "Some of these results are doubtful; see the notes after them.", "structure": {"cell": {"a": 4.646, "b": 6.481, "c": 14.038}, "sites": [["Li", "4g", 0, 0.2785, 0], ["Li", "4i", 0, 0, 0.1846], ["Li", "8l", 0, 0.236, 0.3435], ["Sb", "4j", 0.5, 0, 0.324], ["Te", "2b", 0, 0.5, 0.5]], "relaxed_in": "r²SCAN", "starting_structure": "a calculated one from the Alexandria database"}, "values": {"sites": {"Li1": {"Vzz_1e21_V_per_m2": -0.114, "asymmetry": 0.19, "isotope": "7Li", "quadrupole_coupling_size_MHz": 0.111, "highest_NQR_line_MHz": 0.056}, "Li2": {"Vzz_1e21_V_per_m2": 0.051, "asymmetry": 0.05, "isotope": "7Li", "quadrupole_coupling_size_MHz": 0.049, "highest_NQR_line_MHz": 0.024}, "Li3": {"Vzz_1e21_V_per_m2": 0.054, "asymmetry": 0.83, "isotope": "7Li", "quadrupole_coupling_size_MHz": 0.052, "highest_NQR_line_MHz": 0.029}, "Sb": {"Vzz_1e21_V_per_m2": -4.22, "asymmetry": 0.79, "Vzz_axis": "along a", "isotope": "121Sb", "quadrupole_coupling_size_MHz": 55.3, "highest_NQR_line_MHz": 15.2}, "Te": {"Vzz_1e21_V_per_m2": -6.91, "asymmetry": 0.92}}}, "ground_state": {"method": "r²SCAN", "program": "dft", "energy_above_hull_meV_per_atom": 23, "magnetic_order": "none"}, "notes_on_the_results": {"notes": ["By Löwdin's projections, Sb's p orbital along the axis of Vzz holds 1.66 electrons, and the two across it 1.64 each on average. These counts move charge from anions to cations, so they compare only between sites with like neighbours, and to about 0.03 electron. In our tests an imbalance of under 0.2 electron followed the gradient poorly.", "Where the asymmetry is near 1, Vzz's sign and axis say little."]}, "run_times": {"this_property": ["r²SCAN single point with electric field gradients (11 atoms, 200 k-points): 13 s on 4 vCPUs (Intel Xeon).", "r²SCAN single point (11 atoms, 200 k-points): 19 s on 4 vCPUs (Intel Xeon).", "Together these used 2.1 vCPU-minutes."]}}